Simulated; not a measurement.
{"formula": "SrCaI4", "space_group": "P2/m", "property": "refractive index and optical absorption", "method": {"name": "r²SCAN+rVV10 by independent particles, moved to HSE06's gap, without excitons, local fields, phonons or spin–orbit coupling", "program": "dft", "known_error": "In our tests on 54 crystals with direct gaps over 1.2 eV, it missed the refractive index measured below the gap by 3% on average, while Abbe numbers were about a quarter too high, and absorption near the edge was often only half the measured."}, "notes": ["Local fields would lower the index and the absorption most for light polarised perpendicular to its layers. In our tests on four layered semiconductors, that index less the one within the layers was 0.2 to 0.6 too high, so a large birefringence may be half the real one, and a small one many times too small or of the wrong sign. If p, d or f levels of I form a band edge, spin–orbit coupling mixes them, which can brighten a weak or forbidden transition, though not one that parity forbids.", "The onsets rest on HSE06's gap, which is too narrow in such halides, and leave out excitons, which lower a real edge and so take back part of that error. In our tests on five, that gap lay from 1.5 eV under the measured edge of absorption to 0.3 above it.", "The remaining notes are on the crystal's structure and ground state.", "The gap of a halide in r²SCAN+rVV10 is typically 25 to 35% too narrow, by our tests.", "With spin–orbit coupling a gap in r²SCAN+rVV10 is usually too narrow, so it needn't be nearer the real one than the gap without."], "caution": "Some of these results are doubtful; see the notes after them.", "values": {"refractive_index_at_long_wavelengths": 1.9, "electronic_permittivity": 3.62, "refractive_index_at_589_nm": 1.95, "refractive_index_at_589_nm_by_polarisation": {"along a": 1.94, "along b": 1.96, "along c": 1.96}, "birefringence_at_long_wavelengths": 0.021, "birefringence_at_589_nm": 0.024, "abbe_number": 25, "onset_of_direct_absorption_at_1_per_μm_eV": 5.27, "onset_above_band_gap_eV": 0.76, "onset_of_direct_absorption_at_10_per_μm_eV": 5.41, "direct_absorption_at_589_nm_per_μm": 0, "efficiency_of_an_ideal_solar_cell_0.5_μm_thick_by_direct_absorption_percent": 0.0}, "structure": {"cell": {"a": 6.973, "b": 4.594, "c": 7.998, "beta": 90.2}, "sites": [["Sr", "1a", 0, 0, 0], ["Ca", "1f", 0, 0.5, 0.5], ["I", "2m", 0.2524, 0, 0.345], ["I", "2n", 0.261, 0.5, 0.8212]], "relaxed_in": "r²SCAN+rVV10", "starting_structure": "a calculated one from the Materials Project"}, "ground_state": {"method": "r²SCAN+rVV10", "program": "dft", "energy_above_hull_meV_per_atom": 11, "magnetic_order": "none"}, "notes_on_the_results": {"notes": ["Every transition is moved up by 0.60 eV, which makes the least direct gap 4.55 eV, as in HSE06. The band gap in HSE06 is 4.51 eV, and without phonons nothing is absorbed between the two.", "The transition across r²SCAN+rVV10's least direct gap, at Γ, is weak: its Kane energy 2|p|²/m is 0.03 eV, as a mean over polarisations. The first transition at that point whose mean Kane energy is 1 eV or more lies 0.71 eV higher.", "Direct absorption that is under 1 per μm, but can still matter in a thick piece, begins at the least direct gap of 4.55 eV.", "The polarisations' onsets lie close together: their spread, from where one reaches 1 per μm to where all do, is 0.05 eV.", "Up to 12 eV, the mean ε₂, smoothed by 0.1 eV, has peaks of 5.8 at 5.9 eV and 6.9 at 8.0 eV.", "Spin–orbit coupling, which is left out, narrows the least direct gap by 0.29 eV, and may move the onsets by as much.", "The remaining notes are on the crystal's structure and ground state.", "Learned potentials relaxed some other structures of this formula and put them higher, and DFT didn't calculate them, so one may still be lower."]}, "run_times": {"this_property": ["HSE06 single point with band energies (6 atoms, 24 k-points, bands at 2 k-points): 10 s on 16 vCPUs (Intel Xeon 6975P-C).", "r²SCAN+rVV10 single point with independent-particle optics (6 atoms, 72 k-points, 97 bands, k·p interpolation between the k-points): 69 s on 4 vCPUs (Intel Xeon).", "r²SCAN+rVV10 single point with independent-particle optics (6 atoms, 72 k-points, 1 k-point for the optics, 30 empty bands): 32 s on 4 vCPUs (Intel Xeon).", "Together these used 9.4 vCPU-minutes."]}}